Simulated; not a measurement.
{"formula": "Pt7InSi2", "space_group": "I4/mmm", "property": "Bader charges", "method": {"name": "r²SCAN, with Bader's analysis of the density", "program": "our DFT code", "known_error": "In our tests on over 100 crystals, our DFT code's and VASP's mean charges of an element differed by 0.01 e in the median, and by about 0.3 e at most, in perchlorates, where our DFT code's match a calculation with all the electrons."}, "notes": ["Sites are numbered by element in the order of the structure's list, and are given only where an element's atoms differ by 0.05 e or more.", "A Bader charge is not an oxidation state: in a salt it's usually smaller, and in an alloy it also counts how the atoms share the space.", "Our own script averages the atoms' charges, and gives any maximum of the density on a bond between two like atoms of a non-metal or metalloid to those atoms.", "Electrons between the atoms, as in an electride, count as an atom's unless the density has a maximum there.", "The values leave out spin–orbit coupling."], "values": {"mean_charges_e": {"Pt": -0.64, "In": 1.14, "Si": 1.67}, "charges_of_unlike_sites_e": {"Pt1": -0.49, "Pt2": -0.7, "Pt3": -0.65}, "mean_basin_volumes_Å3": {"Pt": 18.5, "In": 13.1, "Si": 7.2}}, "structure": {"cell": {"a": 3.992, "c": 19.751}, "sites": [["Pt", "2a", 0, 0, 0], ["Pt", "4d", 0, 0.5, 0.25], ["Pt", "8g", 0, 0.5, 0.1058], ["In", "2b", 0, 0, 0.5], ["Si", "4e", 0, 0, 0.1752]], "relaxed_in": "r²SCAN", "starting_structure": "a calculated one from the Alexandria database"}, "ground_state": {"method": "r²SCAN", "program": "our DFT code", "energy_above_hull_meV_per_atom": 0, "magnetic_order": "none"}, "run_times": {"this_property": ["Our DFT code, r²SCAN single point with Bader charges (10 atoms, 675 k-points): 43 s on 4 vCPUs (AMD EPYC)."]}}